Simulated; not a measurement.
{"formula": "Cu6SnGe", "space_group": "Pmm2", "property": "relaxed structure and formation energy", "method": {"name": "r²SCAN", "program": "dft", "known_error": "On alloys and other crystals with few anions or none in our tests, it missed measured formation enthalpies by 0.05 eV per atom and volumes by 1.5% on average. Its competing phases and elements may have used any of our builds. Put on one zero, their energies agreed within 0.13 meV per atom in nine of ten, but about one magnetic run in fifty ended in another state."}, "notes": ["A learned potential took the relaxation's first steps, and DFT finished it. No distortion of lower symmetry was looked for, except any that an order of spins or orbitals brings, so the crystal may be unstable against one.", "The values with spin–orbit coupling rest on a further run, with no atom moved. All the others leave it out.", "The hull is built from a list of measured and predicted phases of these elements, in the same method. Most of those were relaxed by a learned potential and then loosely by DFT, which in a few left the potential's cell as it was.", "In our tests the cohesive energies of 22 transition metals missed by 0.4 eV per atom on average, and a compound carries its elements' errors in proportion.", "The states at the Fermi level are averaged over about 0.1 eV.", "A label such as Cu1 counts that element's sites, in the structure's order.", "The formation energy is relative to fcc Cu, grey Sn and diamond Ge.", "Our list of phases has no other structure of this formula, so none was compared.", "The relaxed crystal is itself among the listed phases, one from the Materials Project.", "r²SCAN puts grey tin, the reference for Sn, about 0.1 eV per atom too far below white tin, the metal (against the real difference in Mehl et al., arXiv:2010.07168). So a metal's formation energy can be about 0.1 eV too high for each Sn atom, as our fit to measured intermetallics also finds, with a wide scatter. That changes its energy above the hull only where elemental Sn is a competing phase."], "structure": {"cell": {"a": 4.21, "b": 5.437, "c": 4.62}, "sites": [["Cu", "1a", 0, 0, 0], ["Cu", "1d", 0.5, 0.5, 0.3625], ["Cu", "2g", 0, 0.2362, 0.5], ["Cu", "2h", 0.5, 0.2351, 0.8228], ["Sn", "1b", 0, 0.5, 0.9927], ["Ge", "1c", 0.5, 0, 0.3304]], "relaxed_in": "r²SCAN", "before_relaxation": {"source": "a calculated one from the Materials Project", "space_group": "Pmm2", "cell": {"a": 4.274, "b": 5.542, "c": 4.638}, "sites": [["Cu", "1a", 0, 0, 0], ["Cu", "1d", 0.5, 0.5, 0.3612], ["Cu", "2g", 0, 0.235, 0.5015], ["Cu", "2h", 0.5, 0.2347, 0.8244], ["Sn", "1b", 0, 0.5, 0.9949], ["Ge", "1c", 0.5, 0, 0.3309]]}}, "values": {"formation_energy_eV_per_atom": 0.035, "energy_above_hull_meV_per_atom": 35, "cohesive_energy_eV_per_atom": 3.78, "band_gap_eV": 0.0, "states_at_fermi_level_per_eV_per_atom": 0.25, "unenhanced_sommerfeld_coefficient_mJ_per_K2_per_mol_of_atoms": 0.59, "density_g_per_cm3": 8.99, "volume_Å3_per_atom": 13.22, "magnetic_order": "none", "formation_energy_with_spin_orbit_eV_per_atom": 0.036, "band_gap_with_spin_orbit_eV": 0.0, "states_at_fermi_level_with_spin_orbit_per_eV_per_atom": 0.25, "dimensions_of_bonding": 3, "is_polar": true, "nearest_neighbours_Å": {"Cu–Cu": 2.56, "Cu–Ge": 2.59, "Cu–Sn": 2.67}, "neighbours": {"Cu1": "8 Cu (4 at 2.60 and 4 at 2.64 Å), 2 Ge at 2.60 Å and 2 Sn at 2.72 Å [anticuboctahedron]", "Cu2": "8 Cu (2 at 2.57, 4 at 2.63 and 2 at 2.88 Å), 2 Sn at 2.71 Å and 2 Ge at 2.72 Å [anticuboctahedron]", "Cu3": "8 Cu at 2.57 to 2.87 Å, 2 Ge at 2.59 Å and 2 Sn at 2.69 and 2.75 Å [anticuboctahedron]", "Cu4": "8 Cu at 2.56 to 2.88 Å, 2 Ge at 2.61 and 2.67 Å and 2 Sn at 2.67 Å [anticuboctahedron]", "Sn": "12 Cu at 2.67 to 2.75 Å [anticuboctahedron]", "Ge": "12 Cu at 2.59 to 2.72 Å [anticuboctahedron]"}, "shortest_distances_of_other_pairs_Å": {"Sn–Ge": 3.78}, "lowest_mixture_of_other_formulas": [{"formula": "Cu", "share_of_atoms": 0.75}, {"formula": "Ge", "share_of_atoms": 0.125}, {"formula": "Sn", "share_of_atoms": 0.125}], "energy_above_that_mixture_meV_per_atom": 35}, "notes_on_the_results": {"notes": ["No lower state came from starting with parallel spins."]}, "run_times": {"relaxation_and_ground_state": ["The learned potential PET-MAD, first guess at the structure, which DFT may not use (8 atoms): 12 s on 4 vCPUs (Intel Xeon).", "r²SCAN single point, 5 runs (8 atoms): from 12 s (300 k-points, light settings) to 39 s (300 k-points, spin-polarised, light settings) on 4 vCPUs, summing to 1.8 min.", "r²SCAN relaxation, 2 runs (8 atoms): 30 s (864 k-points, 4 steps) and 32 s (360 k-points, 5 steps) on 4 vCPUs.", "r²SCAN single point with band energies (8 atoms, 420 k-points, bands at 355 k-points): 29 s on 4 vCPUs (Intel Xeon 6975P-C).", "r²SCAN single point with density of states (8 atoms, 216 k-points, 1,728-point k-mesh for the density of states): 31 s on 4 vCPUs (AMD EPYC).", "r²SCAN+SOC single point with density of states (8 atoms, 216 k-points, 1,728-point k-mesh for the density of states): 2.3 min on 4 vCPUs (AMD EPYC).", "Together these used 25 vCPU-minutes."]}}